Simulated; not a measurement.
{"formula": "C5H7Br2ClN2O", "space_group": "P2_1/c", "property": "spin–orbit splittings at the band edges", "method": {"name": "r²SCAN with spin–orbit coupling", "program": "dft", "known_error": "In our tests on 11 semiconductors with no atom heavier than tellurium, r²SCAN's split-off energies were typically 5% under the measured ones (in Carrier and Wei, arXiv:cond-mat/0403409), while its gaps are usually too narrow, and its spin splittings have had only one test against measurement (Sakano et al., arXiv:1205.3005)."}, "notes": ["The bands, and so the gap, were made self-consistent with spin–orbit coupling, with no atom moved.", "The crystal has an inversion, which with time reversal keeps every level twofold, so no band's spins are split.", "Coordinates of k are in the reciprocal axes of the conventional cell.", "The remaining notes are on the crystal's structure and ground state.", "In a crystal of molecules, the gap in r²SCAN+rVV10 was typically 35 to 45% narrower than by G₀W₀ in our tests."], "structure": {"cell": {"a": 6.55, "b": 16.894, "c": 8.171, "beta": 94.68}, "sites": [["C", "4e", 0.0205, 0.0219, 0.2333], ["C", "4e", 0.0593, 0.1642, 0.2625], ["C", "4e", 0.1241, 0.0902, 0.2035], ["C", "4e", 0.1512, 0.5254, 0.1749], ["C", "4e", 0.2139, 0.5966, 0.1179], ["H", "4e", 0.0724, 0.5343, 0.6872], ["H", "4e", 0.0867, 0.2172, 0.7857], ["H", "4e", 0.1595, 0.7171, 0.1117], ["H", "4e", 0.2779, 0.2391, 0.1781], ["H", "4e", 0.3447, 0.6054, 0.0473], ["H", "4e", 0.4208, 0.7396, 0.4619], ["H", "4e", 0.4005, 0.7021, 0.8139], ["O", "4e", 0.4914, 0.7175, 0.9098], ["N", "4e", 0.1081, 0.6626, 0.1504], ["N", "4e", 0.148, 0.2334, 0.2388], ["Br", "4e", 0.2944, 0.0676, 0.6294], ["Br", "4e", 0.3543, 0.0885, 0.0813], ["Cl", "4e", 0.2216, 0.6623, 0.5986]], "relaxed_in": "r²SCAN+rVV10", "starting_structure": "a measured one from the Crystallography Open Database"}, "values": {"r²SCAN_gap_without_the_coupling_eV": 2.61, "r²SCAN_gap_with_the_coupling_eV": 2.61, "valence_top_at": "near k = (0, 0.17, 0.5)", "conduction_bottom_at": "near k = (0.04, 0, −0.42)", "valence_spin_splitting_meV": 0, "valence_spin_splitting_coefficient_α_eV_Å": 0, "conduction_spin_splitting_meV": 0, "conduction_spin_splitting_coefficient_α_eV_Å": 0}, "ground_state": {"method": "r²SCAN+rVV10", "program": "dft", "energy_above_hull_meV_per_atom": 204, "magnetic_order": "none"}, "notes_on_the_results": {"notes": ["Without the coupling, neither edge is a threefold level that lies clear of the other bands, so no split-off energy is given.", "The remaining notes are on the crystal's structure and ground state.", "Its volume ends 5% smaller than in the measured structure from which it began. The calculation leaves out thermal and zero-point expansion."]}, "run_times": {"this_property": ["r²SCAN single point, 2 runs (72 atoms): 13 s (12 k-points) and 21 s (48 k-points) on 16 vCPUs (Intel Xeon).", "r²SCAN single point with band energies, 3 runs (72 atoms, 12 k-points): from 26 s (bands at 20 k-points) to 55 s (bands at 48 k-points) on 16 vCPUs (Intel Xeon), summing to 1.8 min.", "r²SCAN+SOC single point with band energies (72 atoms, 12 k-points, with a search for the band edges over many further k-points): 36 s on 16 vCPUs (Intel Xeon).", "Together these used 48 vCPU-minutes."]}}